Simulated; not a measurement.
{"formula": "La2Pt12Ga7", "space_group": "P-6", "property": "electric field gradients and quadrupole couplings", "method": {"name": "r²SCAN", "program": "dft", "known_error": "These runs use's own PAW data, which differ from the ground state's."}, "notes": ["The gradients are for atoms at rest. Vzz is the tensor's principal value of largest size. A coupling is the size of eQVzz/h, for the isotope's tabulated quadrupole moment Q (Stone, IAEA, INDC(NDS)-0833, 2021). A site's number counts its element's sites in the structure's order.", "Spin–orbit coupling is left out, which can move the gradients at and beside Pt. In our tests it moved some heavy elements' by next to nothing, and Bi's in Bi₂Se₃ by over half."], "caution": "Some of these results are doubtful; see the notes after them.", "values": {"sites": {"La1": {"Vzz_1e21_V_per_m2": 3.92, "asymmetry": 0.0, "isotope": "139La", "quadrupole_coupling_size_MHz": 19.5, "highest_NQR_line_MHz": 4.19}, "La2": {"Vzz_1e21_V_per_m2": -12.1, "asymmetry": 0.0, "isotope": "139La", "quadrupole_coupling_size_MHz": 60.2, "highest_NQR_line_MHz": 12.9}, "Pt1": {"Vzz_1e21_V_per_m2": 2.27, "asymmetry": 0.25, "Vzz_axis": "at right angles to c"}, "Pt2": {"Vzz_1e21_V_per_m2": 4.99, "asymmetry": 0.84, "Vzz_axis": "at right angles to c (towards a neighbouring Ga)"}, "Pt3": {"Vzz_1e21_V_per_m2": -15.1, "asymmetry": 0.81, "Vzz_axis": "at right angles to c (towards a neighbouring Ga)"}, "Pt4": {"Vzz_1e21_V_per_m2": -5.03, "asymmetry": 0.01, "Vzz_axis": "at right angles to c"}, "Ga1": {"Vzz_1e21_V_per_m2": 1.64, "asymmetry": 0.0, "isotope": "69Ga", "quadrupole_coupling_size_MHz": 6.8, "highest_NQR_line_MHz": 3.4}, "Ga2": {"Vzz_1e21_V_per_m2": 5.24, "asymmetry": 0.55, "isotope": "69Ga", "quadrupole_coupling_size_MHz": 21.7, "highest_NQR_line_MHz": 11.4}, "Ga3": {"Vzz_1e21_V_per_m2": 4.99, "asymmetry": 0.93, "isotope": "69Ga", "quadrupole_coupling_size_MHz": 20.6, "highest_NQR_line_MHz": 11.7}}}, "structure": {"cell": {"a": 10.017, "c": 4.122}, "sites": [["La", "1a", 0, 0, 0], ["La", "1d", "1/3", "2/3", 0.5], ["Pt", "3j", 0.1451, 0.3949, 0], ["Pt", "3j", 0.3836, 0.1911, 0], ["Pt", "3k", 0.0242, 0.7612, 0.5], ["Pt", "3k", 0.5602, 0.1329, 0.5], ["Ga", "1e", "2/3", "1/3", 0], ["Ga", "3j", 0.0408, 0.5778, 0], ["Ga", "3k", 0.2698, 0.0177, 0.5]], "relaxed_in": "r²SCAN", "starting_structure": "a calculated one from the Alexandria database"}, "ground_state": {"method": "r²SCAN", "program": "dft", "energy_above_hull_meV_per_atom": 37, "magnetic_order": "none"}, "notes_on_the_results": {"notes": ["At Pt1, a coarser mesh of k-points changes the gradient by 6%.", "By Löwdin's projections in the DFT code, Pt2's d orbitals hold 9.02 electrons, and dxy + dx²−y² − (dxz + dyz)/2 − dz² is +0.01, with z along the axis of Vzz; Pt3's d orbitals hold 9.01 electrons, and dxy + dx²−y² − (dxz + dyz)/2 − dz² is +0.04, with z along the axis of Vzz; Pt4's d orbitals hold 9.06 electrons, and dxy + dx²−y² − (dxz + dyz)/2 − dz² is +0.03, with z along the axis of Vzz. These counts move charge from anions to cations, so they compare only between sites with like neighbours, and to about 0.03 electron. A positive imbalance makes Vzz more positive, but uneven p orbitals, which aren't counted, often outweigh it.", "The gradient at Pt1, Pt2, Pt3 and Pt4 is what is left of large parts that cancel.", "At La1, La2, Ga1, Ga2 and Ga3, a coarser mesh of k-points may change the gradient by up to a quarter, or by 0.04 × 10²¹ V/m² where it is small.", "We haven't compared a gradient at Pt1, Pt2, Pt3 and Pt4 with measurement, so the known error doesn't cover it.", "Where the asymmetry is near 1, Vzz's sign and axis say little."]}, "run_times": {"this_property": ["r²SCAN single point with electric field gradients (21 atoms, 784 k-points): 75 s on 16 vCPUs (Intel Xeon).", "r²SCAN single point with electric field gradients on a coarser k-mesh as a check (21 atoms, 300 k-points): 2.5 min on 4 vCPUs (Intel Xeon).", "r²SCAN single point (21 atoms, 300 k-points): 44 s on 16 vCPUs (Intel Xeon).", "Together these used 42 vCPU-minutes."]}}